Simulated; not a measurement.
{"formula": "Ni2Sc2O7", "space_group": "Fd-3m", "property": "point defect", "of": {"defect": "interstitial H"}, "method": {"name": "HSE06 supercell at one k-point, with the atoms held where r²SCAN left them after a search in PBEsol, and corrected for its size", "program": "VASP 6.6.1, with our DFT code for the band gap and the permittivities, and pydefect 0.10.1 for the correction", "known_error": "Hydrogen's levels were 0.09 eV from measured ones on average in eight semiconductors."}, "notes": ["Charges from +1 to −1 were calculated, in a supercell of 88 atoms whose images lie 9.4 Å apart. There, at one mean-value k-point, away from Γ, VASP relaxed twelve defect structures with PBEsol, and then, with r²SCAN, the best at each charge that the defect held. A relaxation stops, often at its first step in the second functional, once it is predicted to gain under 4 meV more in the first or 8 meV in the second, and that gain is counted. One that runs out of steps may have up to 50 meV left. The size correction (after Kumagai and Oba) uses a static permittivity of 22.", "Only its likeliest places were calculated, so a lower one may have been missed. Only the nearest neighbours are listed, so longer bonds may be left out. The host's Ni may turn high-spin beside a defect, which wasn't sought, so lower states may have been missed."], "caution": "Some of these results are doubtful; see the notes after them.", "structure": {"origin_choice": 2, "cell": {"a": 9.449}, "sites": [["Ni", "16c", 0, 0, 0], ["Sc", "16d", 0.5, 0.5, 0.5], ["O", "8b", 0.375, 0.375, 0.375], ["O", "48f", 0.335, 0.125, 0.125]], "relaxed_in": "r²SCAN", "starting_structure": "a guess, made by putting other elements into another crystal's structure, and relaxing or resizing it with learned potentials"}, "values": {"host_band_gap_eV": 2.0, "stable_charges": [1, 0], "transition_levels": [{"charges": "+1/0", "above_valence_band_eV": null, "below_conduction_band_eV": null}]}, "ground_state": {"method": "r²SCAN", "program": "our DFT code", "energy_above_hull_meV_per_atom": 0, "magnetic_order": "none"}, "notes_on_the_results": {"notes": ["VASP then ran HSE06 on two of the defect's structures and on the perfect cell, with the atoms held. Those are the states that were stable in r²SCAN or might become so, and the hybrid hasn't tested any other charge. The valence-band top is the perfect cell's highest level, moved by r²SCAN's step from its k-point to the true top, and the gap of 2.0 eV is HSE06's by our DFT code.", "A carrier is widely spread in the hybrid. In so small a cell its exchange with itself and the size correction then make its level too deep, so that isn't settled.", "As the Fermi level rises through the gap, the defect's charge goes from +1 to 0. (+1/0) isn't settled, and came out 1.75 eV above the valence-band top and 0.25 eV below the conduction-band bottom. No negative state was found to be stable in the gap.", "Counting from the valence-band top, the study from r²SCAN's energies, in the same gap, has (+1/0) shallow, about 0.032 eV from the conduction-band bottom by a hydrogen-like model.", "At a charge of +1, it has 1 O at 0.99 Å. At a charge of 0, with one unpaired electron and 52% of the atoms' spin on four Ni, it has 1 O at 1.00 Å.", "At a charge of 0 a carrier has a wide orbital, which in so small a cell gains up to 0.16 eV too much by exchange with itself, so it may be bound that much less.", "The remaining notes are on the crystal's structure and ground state.", "At its size, the gap in r²SCAN is typically 20 to 40% too narrow, by our tests, and can be under half the real one."]}, "run_times": {"this_property": ["Our DFT code, r²SCAN single point (22 atoms, 4×4×4 k-mesh): 8 s on 4 vCPUs (Intel Xeon).", "Our DFT code, HSE06 single point (22 atoms, 4×4×4 k-mesh): 49 s on 16 vCPUs (Intel Xeon).", "Our DFT code, r²SCAN single point with band energies (22 atoms, 5×5×5 k-mesh, bands at 4 k-points): 10 s on 4 vCPUs (Intel Xeon).", "Our DFT code, r²SCAN DFPT Γ-point phonons, permittivity and Born charges with their ground state (22 atoms, 5×5×5 k-mesh, further k-points of its own for the field's response): 97 s on 16 vCPUs (Intel Xeon).", "pydefect, finite-size charge corrections, 13 runs: 2 s each on 4 vCPUs, summing to 26 s.", "Its runs, timed or not, include those on the perfect crystal, and the semilocal search for the defect's structures."]}}